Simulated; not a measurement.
{"formula": "Y4NiSn8", "space_group": "Pmm2", "property": "Bader charges", "method": {"name": "r²SCAN, with Bader's analysis of the density", "program": "our DFT code", "known_error": "In our tests on over 100 crystals, our DFT code's and VASP's mean charges of an element differed by 0.01 e in the median, and by about 0.3 e at most, in perchlorates, where our DFT code's match a calculation with all the electrons."}, "notes": ["Sites are numbered by element in the order of the structure's list, and are given only where an element's atoms differ by 0.05 e or more.", "A Bader charge is not an oxidation state: in a salt it's usually smaller, and in an alloy it also counts how the atoms share the space.", "Our own script averages the atoms' charges, and gives any maximum of the density on a bond between two like atoms of a non-metal or metalloid to those atoms.", "Electrons between the atoms, as in an electride, count as an atom's unless the density has a maximum there.", "The values leave out spin–orbit coupling."], "structure": {"cell": {"a": 4.385, "b": 4.36, "c": 17.009}, "sites": [["Y", "1a", 0, 0, 0], ["Y", "1b", 0, 0.5, 0.2017], ["Y", "1c", 0.5, 0, 0.494], ["Y", "1d", 0.5, 0.5, 0.7048], ["Ni", "1a", 0, 0, 0.7876], ["Sn", "1a", 0, 0, 0.3492], ["Sn", "1a", 0, 0, 0.6435], ["Sn", "1b", 0, 0.5, 0.53], ["Sn", "1b", 0, 0.5, 0.8616], ["Sn", "1c", 0.5, 0, 0.1634], ["Sn", "1c", 0.5, 0, 0.8609], ["Sn", "1d", 0.5, 0.5, 0.0461], ["Sn", "1d", 0.5, 0.5, 0.3458]], "relaxed_in": "r²SCAN", "starting_structure": "a calculated one from the Materials Project"}, "values": {"mean_charges_e": {"Y": 1.58, "Ni": -0.69, "Sn": -0.7}, "charges_of_unlike_sites_e": {"Y1": 1.57, "Y2": 1.55, "Y3": 1.54, "Y4": 1.67, "Sn1": -0.56, "Sn2": -1.0, "Sn3": -0.84, "Sn4": -0.37, "Sn5": -0.93, "Sn6": -0.38, "Sn7": -0.97, "Sn8": -0.58}, "mean_basin_volumes_Å3": {"Y": 17.3, "Ni": 16.6, "Sn": 29.9}}, "ground_state": {"method": "r²SCAN", "program": "our DFT code", "energy_above_hull_meV_per_atom": 10, "magnetic_order": "none"}, "run_times": {"this_property": ["Our DFT code, r²SCAN single point with Bader charges (13 atoms, 256 k-points): 31 s on 16 vCPUs (AMD EPYC)."]}}